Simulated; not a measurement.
{"formula": "BaNd2In2O7", "space_group": "P4_2/mnm", "property": "relaxed structure and formation energy", "method": {"name": "r²SCAN", "program": "our DFT code", "known_error": "On compounds of trivalent lanthanides with 4f in the core in our tests, it missed measured volumes by 1.5% and five formation enthalpies by 0.1 eV per atom on average. Its competing phases and elements may have used any of our builds. Put on one zero, their energies agreed within 0.13 meV per atom in nine of ten, but about one magnetic run in fifty ended in another state."}, "notes": ["A learned potential took the relaxation's first steps, and DFT finished it. No distortion of lower symmetry was looked for, except any that an order of spins or orbitals brings, so the crystal may be unstable against one.", "The hull is built from a list of measured and predicted phases of these elements, in the same method. Most of those were relaxed by a learned potential and then loosely by DFT, which in a few left the potential's cell as it was.", "A label such as O1 counts that element's sites, in the structure's order.", "The formation energy is relative to bcc Ba, double hcp Nd, tetragonal In and O₂ molecules.", "Our list of phases has no other structure of this formula, so none was compared.", "Nd is calculated as trivalent, with its 4f electrons held in the core, so their moment and levels are left out. Its PAW file is pslibrary's, regenerated with an added f projector that was set by agreement with VASP.", "Holding 4f in the core leaves false steps in formation energy from one lanthanide to the next. In our tests against measurement, and relative to La₂O₃, the sesquioxides in plain r²SCAN are bound too weakly by 0.4 eV for each Pr, 0.25 for Nd and 0.1 for Sm, and too strongly by up to 0.1 for Tb to Er and 0.2 for Tm. Gd's and Lu's, with 4f in the valence, are 0.15 and 0.2 too weak on that scale. The steps are smaller in alloys. The energy above the hull mostly cancels these steps. A frozen 4f shell overstates the lanthanides' contraction. In our r²SCAN tests against measured cells, insulators' volumes were typically 2% too large with Pr or Nd and 1 to 2% too small with Dy to Tm, against 0.5% too large with Y, La or Lu.", "The gap in r²SCAN is usually too narrow, but the 4f levels that are left out, above all Pr's and Tb's, can really lie inside a wide gap, and make the real one narrower still."], "structure": {"cell": {"a": 5.913, "c": 20.53}, "sites": [["Ba", "4f", 0.2402, 0.2402, 0], ["Nd", "8j", 0.2219, 0.2219, 0.1852], ["In", "8j", 0.2411, 0.2411, 0.397], ["O", "4e", 0, 0, 0.0916], ["O", "4e", 0, 0, 0.3641], ["O", "4g", 0.2971, 0.7029, 0], ["O", "8h", 0, 0.5, 0.1169], ["O", "8j", 0.3194, 0.3194, 0.2887]], "relaxed_in": "r²SCAN", "before_relaxation": {"source": "a calculated one from the Materials Project", "space_group": "P4_2/mnm", "cell": {"a": 5.979, "c": 20.785}, "sites": [["Ba", "4f", 0.2376, 0.2376, 0], ["Nd", "8j", 0.2201, 0.2201, 0.1862], ["In", "8j", 0.2405, 0.2405, 0.3964], ["O", "4e", 0, 0, 0.0917], ["O", "4e", 0, 0, 0.3628], ["O", "4g", 0.295, 0.705, 0], ["O", "8h", 0, 0.5, 0.1196], ["O", "8j", 0.3224, 0.3224, 0.2877]]}}, "values": {"formation_energy_eV_per_atom": -2.784, "energy_above_hull_meV_per_atom": 0, "band_gap_eV": 3.21, "gap_is_direct": true, "least_direct_gap_eV": 3.21, "density_g_per_cm3": 7.1, "volume_Å3_per_atom": 14.95, "magnetic_order_without_4f_moments": "none", "dimensions_of_bonding": 3, "is_polar": false, "nearest_neighbours_Å": {"In–O": 2.11, "Nd–O": 2.28, "Ba–O": 2.75}, "neighbours": {"Ba": "10 O (4 at 2.75 to 2.76 and 6 at 3.18 to 3.19 Å) [2 more O at 3.54 Å]", "Nd": "7 O at 2.28 to 2.67 Å", "In": "6 O at 2.11 to 2.32 Å [InO₆ octahedron, angles 80 to 100°]", "O1": "2 In at 2.18 Å (168° apart), 2 Nd at 2.67 Å and 2 Ba at 2.75 Å", "O2": "2 In at 2.13 Å (143° apart) and 2 Nd at 2.54 Å", "O3": "2 In at 2.14 Å (163° apart) and 4 Ba (2 at 2.76 and 2 at 3.19 Å)", "O4": "2 In at 2.11 Å (164° apart), 2 Nd at 2.53 Å and 2 Ba at 3.18 Å", "O5": "3 Nd (1 at 2.28 and 2 at 2.45 Å) and 1 In at 2.32 Å"}, "shortest_distances_of_other_pairs_Å": {"Nd–In": 3.31, "Ba–In": 3.63, "Nd–Nd": 3.71, "Ba–Nd": 3.81}, "lowest_mixture_of_other_formulas": [{"formula": "BaNdInO4", "space_group": "P2_1/c", "share_of_atoms": 0.583, "formation_energy_eV_per_atom": -2.799, "structure_is_from": "the Materials Project"}, {"formula": "NdInO3", "space_group": "Pnma", "share_of_atoms": 0.417, "formation_energy_eV_per_atom": -2.754, "structure_is_from": "the Materials Project"}], "energy_above_that_mixture_meV_per_atom": -3}, "notes_on_the_results": {"notes": ["Through its 10 O, Ba shares faces with 3 Ba, 2 Nd and 4 In, edges with 1 Ba and 4 In, and corners with 4 Ba and 6 Nd. Through its 7 O, Nd shares faces with 1 Ba, 1 Nd and 2 In, edges with 2 In, and corners with 3 Ba, 7 Nd and 1 In. Through its 6 O, In shares faces with 2 Ba and 2 Nd, edges with 2 Ba and 2 Nd, and corners with 1 Nd and 5 In (In–O–In 143 to 168°).", "The relaxed crystal is itself among the listed phases, one from the Materials Project, and the Materials Project or the COD lists a sample in its space group.", "No moments survive from a start with parallel spins.", "The band gap is direct, at Γ."]}, "run_times": {"relaxation_and_ground_state": ["The learned potential PET-OMat, first guess at the structure, which DFT may not use (48 atoms): 11 s on 4 vCPUs (AMD EPYC).", "Our DFT code, r²SCAN single point, 2 runs (48 atoms): 59 s (16 k-points, spin-polarised) and 81 s (64 k-points) on 4 vCPUs (Intel Xeon).", "Our DFT code, r²SCAN relaxation (48 atoms, 16 k-points, 6 steps): 44 s on 4 vCPUs (Intel Xeon 6975P-C).", "Our DFT code, r²SCAN single point with band energies, 2 runs (48 atoms, 16 k-points): 22 s (bands at 7 k-points) and 4.5 min (bands at 29 k-points) on 4 vCPUs (AMD EPYC).", "Together these used 33 vCPU-minutes."]}}